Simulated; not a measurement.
{"formula": "Ca2Rh5Ga2Si", "space_group": "P4/mbm", "property": "Bader charges", "method": {"name": "r²SCAN, with Bader's analysis of the density", "program": "our DFT code", "known_error": "In our tests on over 100 crystals, our DFT code's and VASP's mean charges of an element differed by 0.01 e in the median, and by about 0.3 e at most, in perchlorates, where our DFT code's match a calculation with all the electrons."}, "notes": ["Sites are numbered by element in the order of the structure's list, and are given only where an element's atoms differ by 0.05 e or more.", "A Bader charge is not an oxidation state: in a salt it's usually smaller, and in an alloy it also counts how the atoms share the space.", "Our own script averages the atoms' charges, and gives any maximum of the density on a bond between two like atoms of a non-metal or metalloid to those atoms.", "Electrons between the atoms, as in an electride, count as an atom's unless the density has a maximum there."], "structure": {"cell": {"a": 10.138, "c": 3.104}, "sites": [["Ca", "4g", 0.1707, 0.6707, 0], ["Rh", "2c", 0, 0.5, 0.5], ["Rh", "8j", 0.0618, 0.1888, 0.5], ["Ga", "4g", 0.3683, 0.8683, 0], ["Si", "2a", 0, 0, 0]], "relaxed_in": "r²SCAN", "starting_structure": "a calculated one from the Alexandria database"}, "values": {"mean_charges_e": {"Ca": 1.33, "Rh": -0.76, "Ga": 0.28, "Si": 0.6}, "charges_of_unlike_sites_e": {"Rh1": -0.93, "Rh2": -0.72}, "mean_basin_volumes_Å3": {"Ca": 12.3, "Rh": 19.6, "Ga": 12.6, "Si": 11.9}}, "ground_state": {"method": "r²SCAN", "program": "our DFT code", "energy_above_hull_meV_per_atom": 82, "magnetic_order": "none"}, "run_times": {"this_property": ["Our DFT code, r²SCAN single point with Bader charges (20 atoms, 288 k-points): 21 s on 16 vCPUs (Intel Xeon)."]}}